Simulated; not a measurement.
{"formula": "Cd4GeSe6", "space_group": "Cc", "property": "effective masses", "method": {"name": "r²SCAN+rVV10 without spin–orbit coupling or phonons, as the bare bands' conductivity masses, averaged over each edge's carriers at 300 K", "program": "The DFT code and BoltzTraP2 26.3.1", "known_error": "In our tests against HSE06 with spin–orbit coupling, r²SCAN's mean masses were 8% off for the electrons of 12 semiconductors and 13% off for the holes of nine, which were mostly too light."}, "notes": ["A carrier's mass is the harmonic mean over directions.", "The distance to the next band is the least at one k-point, among the states within 0.1 eV of the edge.", "The remaining notes are on the crystal's structure and ground state.", "The gap in r²SCAN+rVV10 is typically 20 to 30% too narrow, by our tests."], "structure": {"cell": {"a": 12.893, "b": 7.439, "c": 12.89, "beta": 109.88}, "sites": [["Cd", "4a", 0, 0.0755, 0], ["Cd", "4a", 0.1323, 0.2993, 0.3418], ["Cd", "4a", 0.3142, 0.3891, 0.6925], ["Cd", "4a", 0.3423, 0.1061, 0.0075], ["Ge", "4a", 0.066, 0.2315, 0.7558], ["Se", "4a", 0.1074, 0.4852, 0.6684], ["Se", "4a", 0.1442, 0.2818, 0.9456], ["Se", "4a", 0.1452, 0.0178, 0.2041], ["Se", "4a", 0.3215, 0.2476, 0.5064], ["Se", "4a", 0.3749, 0.2588, 0.2064], ["Se", "4a", 0.4473, 0.2708, 0.8859]], "relaxed_in": "r²SCAN+rVV10", "starting_structure": "a measured one from the Crystallography Open Database"}, "values": {"electron_mass_mₑ": 0.18, "electron_masses_by_direction_mₑ": {"at 11° from [10−1]": 0.17, "at 11° from [101]": 0.18, "along b": 0.19}, "electron_density_of_states_mass_mₑ": 0.17, "effective_density_of_conduction_states_at_300_K_per_cm3": 1.8e+18, "conduction_bottom_at": "Γ", "distance_to_the_next_conduction_band_eV": 0.63, "hole_mass_mₑ": 1.0, "hole_masses_by_direction_mₑ": {"at 7° from a": 0.62, "along b": 1.1, "at 7° from the normal to the ab plane": 2.3}, "hole_density_of_states_mass_mₑ": 1.1, "effective_density_of_valence_states_at_300_K_per_cm3": 3e+19, "valence_top_at": "Γ", "distance_to_the_next_valence_band_eV": 0.0}, "ground_state": {"method": "r²SCAN+rVV10", "program": "dft", "energy_above_hull_meV_per_atom": 1, "magnetic_order": "none"}, "run_times": {"this_property": ["r²SCAN+rVV10 single point with band energies, 6 runs (22 atoms, 18 k-points): from 25 s (bands at 32 k-points) to 5.4 min (bands at 320 k-points) on 16 vCPUs, summing to 14 min.", "BoltzTraP2, band interpolation and Boltzmann transport (22 atoms, 8 bands, 518 irreducible k-points): 17 s on 4 vCPUs (AMD EPYC).", "Together these used 3.8 vCPU-hours."]}}